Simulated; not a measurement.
{"formula": "CoGe", "space_group": "C2/m", "property": "surface energy and work function", "of": {"face": "(0 1 0)", "termination": "CoGe, with CoGe at 1.86 Å beneath it as cut"}, "method": {"name": "r²SCAN on a slab", "program": "dft", "known_error": "In our r²SCAN tests, work functions were 0.2 eV too low on average and up to 0.7 (37 faces of 16 crystals), and five elements' mean surface energies within 21% of measurement; compounds' are untested."}, "notes": ["The slab has no spin, so any moment that Co would take up at the face is left out.", "The surface stress is rough: in our test on one face of a metal, it went from 0.8 to 1.9 N/m with the mesh and the thickness.", "The cut breaks 28.6 Co–Ge (2.35 to 2.50 Å), 3.6 Co–Co (2.69 Å) and 3.6 Ge–Ge (2.84 Å) bonds per nm², for the two new faces together.", "The slab is bare and stoichiometric. A learned potential (PET-OMat) chose its cut and starting positions, from which r²SCAN relaxed it. A reconstruction may have been missed, and no other thickness was tried.", "The remaining notes are on the crystal's structure and ground state.", "r²SCAN puts the magnetic metals Cr, Fe and Co too low in energy beside many of their compounds, so one that has been made can seem unstable, most of all where that element is among its competing phases."], "caution": "The crystal's structure or ground state is in some doubt; see the notes after the results.", "structure": {"cell": {"a": 11.621, "b": 3.712, "c": 4.874, "beta": 99.38}, "sites": [["Co", "2a", 0, 0, 0], ["Co", "2c", 0, 0, 0.5], ["Co", "4i", 0.1954, 0, 0.3252], ["Ge", "4i", 0.1837, 0, 0.818], ["Ge", "4i", 0.4307, 0, 0.7194]], "relaxed_in": "r²SCAN", "starting_structure": "a calculated one from the Materials Project", "slab": {"atoms": 48, "thickness_A": 11.1, "surface_cell": {"a": 4.87, "b": 11.62, "gamma": 99.4}}}, "values": {"surface_energy_J_per_m2": 1.78, "work_function_eV": 4.92, "tensile_surface_stress_averaged_over_directions_N_per_m": 2.2, "outer_atoms_move_out_from_slab_middle_A": {"Co": -0.1, "Ge": 0.04}}, "ground_state": {"method": "r²SCAN", "program": "dft", "energy_above_hull_meV_per_atom": 58, "magnetic_order": "none"}, "notes_on_the_results": {"notes": ["The remaining notes are on the crystal's structure and ground state.", "The crystal lies 58 meV per atom above another structure of this formula, one built by analogy with a form of NiGe, in space group Pnma."]}, "run_times": {"this_property": ["The learned potential PET-OMat, first guess at the structure, which DFT may not use (8 atoms): 8 s on 4 vCPUs (Intel Xeon).", "The learned potential PET-OMat, screening and relaxations of candidate slabs, 4 runs (at most 112 atoms): from 35 s (1 face) to 7.4 min (17 faces) on 16 vCPUs (AMD EPYC), summing to 10 min.", "r²SCAN relaxation in a fixed cell, 3 runs (48 atoms, cell with vacuum): from 5.5 min (30 k-points, 4 steps) to 18 min (32 k-points, 7 steps) on 16 vCPUs, summing to 32 min.", "r²SCAN single point, 6 runs: from 39 s (8 atoms, 1,960 k-points) to 3.7 min (48 atoms, 60 k-points, cell with vacuum) on 16 vCPUs (AMD EPYC), summing to 12 min.", "Together these used 15 vCPU-hours.", "These runs were for 3 cuts of its faces together."]}}